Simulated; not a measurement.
{"formula": "BaPdAgGe2", "space_group": "I-4m2", "property": "plasma frequency and Fermi velocity", "method": {"name": "r²SCAN", "program": "The DFT code and BoltzTraP2 26.3.1", "known_error": "In our tests on 28 metals, its plasma frequencies missed the measured ones by 13% in the median and were mostly too high, most of all in the magnets Fe and FeSn, at 1.7 and 2.6 times the measured."}, "notes": ["BoltzTraP2 interpolated the bands from 399 irreducible k-points. The sums over the Fermi surface are at 300 K, without spin–orbit coupling. The plasma frequency is Drude's, unscreened. All electrons are taken to have one mean free path λ, which isn't calculated. Correlations that make electrons heavier are left out."], "values": {"plasma_frequency_eV": 4.85, "rms_fermi_velocity_1e5_m_per_s": 6.51, "resistivity_times_mean_free_path_1e-16_ohm_m2": 14.6, "lowest_plasma_frequency_eV": 4.38, "highest_plasma_frequency_eV": 5.67, "resistivity_times_mean_free_path_along_best_axis_1e-16_ohm_m2": 11.9, "resistivity_times_mean_free_path_along_worst_axis_1e-16_ohm_m2": 16.4}, "structure": {"cell": {"a": 4.613, "c": 10.342}, "sites": [["Ba", "2a", 0, 0, 0], ["Pd", "2c", 0, 0.5, 0.25], ["Ag", "2d", 0, 0.5, 0.75], ["Ge", "4e", 0, 0, 0.3742]], "relaxed_in": "r²SCAN", "starting_structure": "a calculated one from the Alexandria database"}, "ground_state": {"method": "r²SCAN", "program": "dft", "energy_above_hull_meV_per_atom": 67, "magnetic_order": "none"}, "notes_on_the_results": {"notes": ["The plasma frequency is 4.38 eV in the ab plane and 5.67 along c, with a root mean square of 4.85. On their own k-mesh, these sums have 0.47 states per eV and atom at the Fermi level.", "The resistivity times λ is 16.4 × 10⁻¹⁶ Ω m² in the ab plane and 11.9 along c, with a harmonic mean of 14.6."]}, "run_times": {"this_property": ["r²SCAN single point with band energies, 5 runs (5 atoms, 400 k-points): from 15 s (bands at 66 k-points) to 44 s (bands at 399 k-points) on 4 vCPUs (AMD EPYC), summing to 2.8 min.", "BoltzTraP2, band interpolation and Boltzmann transport, 3 runs (5 atoms, 4 bands): from 6 s (399 irreducible k-points) to 12 s (180 irreducible k-points) on 4 vCPUs (AMD EPYC), summing to 29 s.", "Together these used 13 vCPU-minutes."]}}